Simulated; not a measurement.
{"formula": "BaLaAuSe3", "space_group": "P2_1/m", "property": "orbital make-up of the electronic states", "method": {"name": "r²SCAN+rVV10, with Löwdin's projections of the states", "program": "our DFT code", "known_error": "In our tests on 61 crystals, our DFT code and VASP agreed within 0.05 eV on a centre and 1 point on a share nine times in ten, but another choice of orbitals often changes a share by 10 to 60% of itself, and typically moves a centre by 0.1 eV, or by 0.3 for an early metal's d and 0.7 for a metal's p."}, "notes": ["Our DFT code projects the states on free atoms' orbitals, made orthogonal by Löwdin's method, and our own script averages over energy, so counts and shares are approximate.", "A shell's centre is the mean energy of the middle 80% of its filled states, over all its element's atoms, and its marks are the means around their 10% and 90% points. Its count includes its share of the bonds, so a formally empty shell has one too.", "Energies are from the valence-band top, and states are counted down to −12 eV, or −17 for Ba 5p, La 5d and Se 4p. A shell may have gaps between its marks, so its centre is a mean and needn't be a level. Weight in a distant band can pull a mark far out, and the centre too.", "The shares of the highest filled and the lowest empty state are means over any states that are degenerate with them. Those within 0.3 eV can differ, since a flatter band nearby can outweigh that state.", "The rest of the states lies in shells that aren't named, such as most elements' outer s, or in no orbital, as between the atoms. Most metals' empty p shells aren't projected on, so their neighbours' counts and shares take in part of that weight.", "The empty d shell of Ba is projected on for the shares, and not for the counts.", "The d shells of Ba and La are wide enough to take in part of the neighbours' states, so their weight in the filled states can be too high.", "The f shell of La is empty in the free atom, so its count is mixed in from other states, and its weight in the filled states depends much on the projection.", "These states are calculated without spin–orbit coupling, which would split Au 5d, Ba 5p and Se 4p."], "caution": "The crystal's structure or ground state is in some doubt; see the notes after the results.", "structure": {"cell": {"a": 8.909, "b": 4.311, "c": 9.506, "beta": 103.89}, "sites": [["Ba", "2e", 0.1907, 0.25, 0.2395], ["La", "2e", 0.6766, 0.25, 0.1694], ["Au", "2e", 0.0975, 0.25, 0.5863], ["Se", "2e", 0.0977, 0.25, 0.8658], ["Se", "2e", 0.5629, 0.25, 0.8409], ["Se", "2e", 0.7598, 0.25, 0.4899]], "relaxed_in": "r²SCAN+rVV10", "starting_structure": "a calculated one from the Open Quantum Materials Database"}, "values": {"filled_shells": {"Ba 5p": {"electrons_per_atom": 6.0, "centre_eV": -13.04, "lower_mark_eV": -13.7, "upper_mark_eV": -12.0}, "La 5d": {"electrons_per_atom": 1.9, "centre_eV": null, "lower_mark_eV": null, "upper_mark_eV": -1.5}, "La 4f": {"electrons_per_atom": 0.2, "centre_eV": -1.62, "lower_mark_eV": -3.5, "upper_mark_eV": -0.8}, "Au 5d": {"electrons_per_atom": 9.7, "centre_eV": -3.68, "lower_mark_eV": -4.8, "upper_mark_eV": -1.4}, "Se 4p": {"electrons_per_atom": 4.9, "centre_eV": -2.4, "lower_mark_eV": -4.6, "upper_mark_eV": -1.0}}, "shares_within_0.3_eV_of_the_valence_band_top_percent": {"Se 4p": 60, "Au 5d": 30, "Ba 5d": 4, "La 5d": 3, "La 4f": 1, "the rest": 2}, "shares_within_0.3_eV_of_the_conduction_band_bottom_percent": {"La 5d": 32, "Ba 5d": 25, "Se 4p": 18, "La 4f": 2, "Au 5d": 1, "the rest": 21}, "shares_of_the_highest_filled_state_percent": {"Se 4p": 63, "Au 5d": 29, "Ba 5d": 4, "La 5d": 2, "La 4f": 1, "the rest": 1}, "shares_of_the_lowest_empty_state_percent": {"La 5d": 47, "Ba 5d": 34, "Se 4p": 9, "Au 5d": 1, "the rest": 10}}, "ground_state": {"method": "r²SCAN+rVV10", "program": "our DFT code", "energy_above_hull_meV_per_atom": 53, "magnetic_order": "none"}, "notes_on_the_results": {"notes": ["Part of La 5d lies far down, among the s bands, which pull its lower mark down to −11.4 eV, and can pull its centre too, which comes out at −3.40 eV, so neither is given as a value.", "The highest energy at which Ba 5p holds most of the states is −12.78 eV, with no empty range between that and the next filled states.", "The remaining notes are on the crystal's structure and ground state.", "The crystal's relaxation moved far from the starting structure.", "Another structure of this formula, one built by analogy with a form of BaGdAuSe₃, in space group Cmcm, lies 44 meV per atom below the crystal.", "At its size, the gap in r²SCAN+rVV10 is typically 20 to 40% too narrow, by our tests, and can be under half the real one."]}, "run_times": {"this_property": ["Our DFT code, r²SCAN+rVV10 single point with density of states, 2 runs (12 atoms, 112 k-points, 546-point k-mesh for the density of states): 82 s to 2.4 min each on 16 vCPUs (Intel Xeon).", "Of these, the runs added for the analysis of the shells (methods run: r²SCAN+rVV10) used 22 vCPU-minutes.", "Of these, the runs added for the analysis of the band edges (methods run: r²SCAN+rVV10) used 39 vCPU-minutes.", "A calculation may also rest on runs that weren't added for it."]}}